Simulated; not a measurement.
{"formula": "Be2SnGeAs4", "space_group": "I-4", "property": "point defect", "of": {"defect": "C on As's site"}, "method": {"name": "DD-RSH-CAM supercell at one k-point, with the atoms held where r²SCAN left them after a search in PBEsol, and corrected for its size", "program": "VASP 6.6.1, with our DFT code for the band gap and the permittivities, and pydefect 0.10.1 for the correction", "known_error": "Four deep acceptors' levels were 0.4 to 1.2 eV deeper than measured."}, "notes": ["Charges from +1 to −1 were calculated, in a supercell of 48 atoms whose images lie 10.3 Å apart. There, at one mean-value k-point, away from Γ, VASP relaxed six defect structures with PBEsol, and then, with r²SCAN, the best at each charge that the defect held. A relaxation stops, often at its first step in the second functional, once it is predicted to gain under 4 meV more in the first or 8 meV in the second, and that gain is counted. One that runs out of steps may have up to 50 meV left. The size correction (after Kumagai and Oba) uses a static permittivity of 12.8 to 12.9 by axis.", "Only the nearest neighbours are listed, so longer bonds may be left out.", "A shallow level's depth isn't the hybrid's own, since the model takes its mass and permittivity from the study in r²SCAN.", "The remaining notes are on the crystal's structure and ground state.", "With spin–orbit coupling a gap in r²SCAN is usually too narrow, so it needn't be nearer the real one than the gap without."], "structure": {"cell": {"a": 5.509, "c": 11.079}, "sites": [["Be", "2a", 0, 0, 0], ["Be", "2c", 0, 0.5, 0.25], ["Sn", "2b", 0, 0, 0.5], ["Ge", "2d", 0, 0.5, 0.75], ["As", "8g", 0.21, 0.2363, 0.1298]], "relaxed_in": "r²SCAN", "starting_structure": "a calculated one from the Open Quantum Materials Database"}, "values": {"host_band_gap_eV": 1.3, "stable_charges": [0, -1], "transition_levels": [{"charges": "0/-1", "above_valence_band_eV": 0.03, "below_conduction_band_eV": 1.27, "kind": "shallow acceptor"}]}, "ground_state": {"method": "r²SCAN", "program": "our DFT code", "energy_above_hull_meV_per_atom": 11, "magnetic_order": "none"}, "notes_on_the_results": {"notes": ["VASP then ran DD-RSH-CAM on two of the defect's structures and on the perfect cell, with the atoms held. Those are the states that were stable in r²SCAN or might become so, and the hybrid hasn't tested any other charge. The valence-band top is the perfect cell's highest level, moved by r²SCAN's step from its k-point to the true top, and the gap of 1.3 eV is DD-RSH-CAM's by our DFT code. These values leave out spin–orbit coupling, which narrows the ground state's gap by 0.10 eV. DD-RSH-CAM's share of exact exchange falls from 100% at short range to 9% at long range, which is the inverse of the crystal's electronic permittivity, and is half way between at 0.4 Å.", "As the Fermi level rises through the gap, the defect's charge goes from 0 to −1. (0/−1) is shallow: no deeper state of its hole was found, and a hydrogen-like model with a calculated band mass of 0.36 free-electron masses binds it by roughly 0.029 eV. No positive state was found to be stable in the gap.", "Counting from the valence-band top, the study from r²SCAN's energies, in HSE06's gap of 1.3 eV, has (0/−1) shallow, about 0.029 eV from the valence-band top by a hydrogen-like model.", "At a charge of −1, it has 2 Be at 1.84 Å, 1 Ge at 2.01 Å and 1 Sn at 2.21 Å, where As had 2 Be at 2.26 to 2.29 Å, 1 Ge at 2.45 Å and 1 Sn at 2.59 Å.", "The remaining notes are on the crystal's structure and ground state.", "At its size, the gap in r²SCAN is typically 20 to 40% too narrow, by our tests, and can be under half the real one."]}, "run_times": {"this_property": ["Our DFT code, r²SCAN DFPT permittivity and Born charges with their ground state (8 atoms, 128 k-points, 432-point k-mesh for the density and further k-points of its own for the field's response): 51 s on 16 vCPUs (AMD EPYC).", "Our DFT code, RPA@r²SCAN dielectric matrix at one q-point with its ground state (8 atoms, 4 k-points, 701 empty bands, 150 eV screening cutoff): 12 s on 16 vCPUs (AMD EPYC).", "Our DFT code, DD-RSH-CAM single point (8 atoms, 5×5×5 k-mesh): 47 s on 16 vCPUs (AMD EPYC).", "Our DFT code, DD-RSH-CAM's screened stand-in single point with band energies (8 atoms, 5×5×5 k-mesh, bands at 2 k-points): 71 s on 16 vCPUs (AMD EPYC).", "Our DFT code, r²SCAN single point (8 atoms, 4×4×4 k-mesh): 7 s on 4 vCPUs (AMD EPYC).", "Our DFT code, HSE06 single point with band energies (8 atoms, 5×5×5 k-mesh, bands at 2 k-points): 60 s on 16 vCPUs (AMD EPYC).", "Our DFT code, r²SCAN single point with band energies (8 atoms, 128 k-points, bands at 4 k-points): 23 s on 4 vCPUs (Intel Xeon).", "Our DFT code, r²SCAN DFPT Γ-point phonons, permittivity and Born charges with their ground state (8 atoms, 128 k-points, 432-point k-mesh for the density and further k-points of its own for the field's response): 59 s on 16 vCPUs (AMD EPYC).", "pydefect, finite-size charge corrections, 7 runs: 2 to 3 s each on 4 vCPUs, summing to 15 s.", "Its runs, timed or not, include those on the perfect crystal, and the semilocal search for the defect's structures."]}}